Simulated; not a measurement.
{"formula": "FeIr6Ga5", "space_group": "Immm", "property": "orbital make-up of the electronic states", "method": {"name": "r²SCAN, with Löwdin's projections of the states", "program": "our DFT code", "known_error": "In our tests on 61 crystals, our DFT code and VASP agreed within 0.05 eV on a centre and 1 point on a share nine times in ten, but another choice of orbitals often changes a share by 10 to 60% of itself, and typically moves a centre by 0.1 eV, or by 0.3 for an early metal's d and 0.7 for a metal's p."}, "notes": ["Our DFT code projects the states on free atoms' orbitals, made orthogonal by Löwdin's method, and our own script averages over energy, so counts and shares are approximate.", "A shell's centre is the mean energy of the middle 80% of its filled states, over all its element's atoms, and its marks are the means around their 10% and 90% points. Its count includes its share of the bonds, so a formally empty shell has one too.", "Energies are from the Fermi level, and states are counted down to −12 eV, or −17 for Ga 4s and Ga 4p. A shell may have gaps between its marks, so its centre is a mean and needn't be a level. Weight in a distant band can pull a mark far out, and the centre too.", "Densities of states are of both spins, and are converged to about 5%, except beside narrow peaks and in dips. Those at the Fermi level are averaged over about 0.1 eV, so beside a steep edge they take in its tail.", "The rest of the states lies in shells that aren't named, such as most elements' outer s, or in no orbital, as between the atoms. Most metals' empty p shells aren't projected on, so their neighbours' counts and shares take in part of that weight.", "These states are calculated without spin–orbit coupling, which would split Ir 5d.", "The remaining notes are on the crystal's structure and ground state.", "r²SCAN puts the magnetic metals Cr, Fe and Co too low in energy beside many of their compounds, so one that has been made can seem unstable, most of all where that element is among its competing phases.", "r²SCAN can give a metal moments that are too large, or that the real one lacks, and can choose the wrong order."], "structure": {"cell": {"a": 4.275, "b": 6.027, "c": 12.827}, "sites": [["Fe", "2a", 0, 0, 0], ["Ir", "4h", 0, 0.2478, 0.5], ["Ir", "8l", 0, 0.2514, 0.1676], ["Ga", "2d", 0.5, 0, 0.5], ["Ga", "4i", 0, 0, 0.3327], ["Ga", "4j", 0.5, 0, 0.1634]], "relaxed_in": "r²SCAN", "starting_structure": "a calculated one from the Alexandria database"}, "values": {"filled_shells": {"Fe 3d": {"electrons_per_atom": 6.4, "centre_eV": -4.32, "lower_mark_eV": -6.3, "upper_mark_eV": -1.5}, "Ir 5d": {"electrons_per_atom": 8.1, "centre_eV": -3.83, "lower_mark_eV": -6.6, "upper_mark_eV": -1.8}, "Ga 4s": {"electrons_per_atom": 1.0, "centre_eV": -8.95, "lower_mark_eV": -11.5, "upper_mark_eV": -5.2}, "Ga 4p": {"electrons_per_atom": 2.2, "centre_eV": -5.69, "lower_mark_eV": -9.8, "upper_mark_eV": -2.4}}, "states_at_the_fermi_level_per_eV_per_atom": 0.38, "mean_states_per_eV_per_atom_in_ranges_from_the_fermi_level": {"−1.5 to 0 eV": 0.22, "−0.3 to 0 eV": 0.18, "0 to 0.3 eV": 0.78, "0 to 1.5 eV": 0.68}, "shares_at_the_fermi_level_percent": {"Ir 5d": 61, "Fe 3d": 23, "Ga 4p": 7, "Ga 4s": 4, "the rest": 4}, "states_at_the_fermi_level_per_eV_per_atom_of_its_element": {"Fe 3d": 1.06, "Ir 5d": 0.46, "Ga 4s": 0.035, "Ga 4p": 0.067}}, "ground_state": {"method": "r²SCAN", "program": "our DFT code", "energy_above_hull_meV_per_atom": 7, "magnetic_order": "ferromagnetic"}, "notes_on_the_results": {"notes": ["Within 1.5 eV of the Fermi level the density of states, per eV and atom and averaged over about 0.1 eV, is highest (0.88) at +0.20 eV. It stays above half of that from +0.03 to +1.28 eV. Within 1.5 eV of the Fermi level it is lowest (0.13) at −0.30 eV."]}, "run_times": {"this_property": ["Our DFT code, r²SCAN single point with density of states (12 atoms, 9×9×9 k-mesh, 16×16×16 k-mesh for the density of states, spin-polarised): 2.5 min on 16 vCPUs (AMD EPYC)."]}}